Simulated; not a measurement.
{"formula": "NaBa3BiO6", "space_group": "R-3c", "property": "Bader charges", "method": {"name": "r²SCAN, with Bader's analysis of the density", "program": "our DFT code", "known_error": "In our tests on over 100 crystals, our DFT code's and VASP's mean charges of an element differed by 0.01 e in the median, and by about 0.3 e at most, in perchlorates, where our DFT code's match a calculation with all the electrons."}, "notes": ["A Bader charge is not an oxidation state: in a salt it's usually smaller, and in an alloy it also counts how the atoms share the space.", "Our own script averages the atoms' charges, and gives any maximum of the density on a bond between two like atoms of a non-metal or metalloid to those atoms.", "The values leave out spin–orbit coupling.", "The remaining notes are on the crystal's structure and ground state.", "The gap in r²SCAN is typically 20 to 30% too narrow, by our tests."], "values": {"mean_charges_e": {"Na": 0.86, "Ba": 1.56, "Bi": 2.45, "O": -1.33}, "mean_basin_volumes_Å3": {"Na": 8.7, "Ba": 24.3, "Bi": 12.4, "O": 16.0}}, "structure": {"cell": {"a": 10.432, "c": 12.121}, "sites": [["Na", "6a", 0, 0, 0.25], ["Ba", "18e", 0.3504, 0, 0.25], ["Bi", "6b", 0, 0, 0], ["O", "36f", 0.0214, 0.1753, 0.3972]], "relaxed_in": "r²SCAN", "starting_structure": "a calculated one from the Materials Project"}, "ground_state": {"method": "r²SCAN", "program": "our DFT code", "energy_above_hull_meV_per_atom": 0, "magnetic_order": "none"}, "run_times": {"this_property": ["Our DFT code, r²SCAN single point with Bader charges (22 atoms, 108 k-points): 24 s on 4 vCPUs (AMD EPYC)."]}}